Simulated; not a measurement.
{"formula": "Y2Pd3Al", "space_group": "P6_3/mmc", "property": "plasma frequency and Fermi velocity", "method": {"name": "r²SCAN", "program": "The DFT code and BoltzTraP2 26.3.1", "known_error": "In our tests on 28 metals, its plasma frequencies missed the measured ones by 13% in the median and were mostly too high, most of all in the magnets Fe and FeSn, at 1.7 and 2.6 times the measured."}, "notes": ["BoltzTraP2 interpolated the bands from 3536 irreducible k-points. The sums over the Fermi surface are at 300 K, without spin–orbit coupling. The plasma frequency is Drude's, unscreened. All electrons are taken to have one mean free path λ, which isn't calculated. Correlations that make electrons heavier are left out."], "values": {"plasma_frequency_eV": 3.56, "rms_fermi_velocity_1e5_m_per_s": 3.81, "resistivity_times_mean_free_path_1e-16_ohm_m2": 16.2, "lowest_plasma_frequency_eV": 2.98, "highest_plasma_frequency_eV": 4.49, "resistivity_times_mean_free_path_along_best_axis_1e-16_ohm_m2": 10.0, "resistivity_times_mean_free_path_along_worst_axis_1e-16_ohm_m2": 23.2}, "structure": {"cell": {"a": 5.583, "c": 8.309}, "sites": [["Y", "4f", "1/3", "2/3", 0.0566], ["Pd", "6h", 0.8326, 0.6652, 0.25], ["Al", "2a", 0, 0, 0]], "relaxed_in": "r²SCAN", "starting_structure": "a calculated one from the Alexandria database"}, "ground_state": {"method": "r²SCAN", "program": "dft", "energy_above_hull_meV_per_atom": 49, "magnetic_order": "none"}, "notes_on_the_results": {"notes": ["The plasma frequency is 2.98 eV in the ab plane and 4.49 along c, with a root mean square of 3.56. On their own k-mesh, these sums have 0.62 states per eV and atom at the Fermi level.", "The resistivity times λ is 23.2 × 10⁻¹⁶ Ω m² in the ab plane and 10.0 along c, with a harmonic mean of 16.2."]}, "run_times": {"this_property": ["r²SCAN single point with band energies (12 atoms, 245 k-points, bands at 48 k-points): 20 s on 4 vCPUs (AMD EPYC).", "r²SCAN single point with band energies, 14 runs (12 atoms, 245 k-points): from 10 s (bands at 198 k-points) to 29 s (bands at 884 k-points) on 16 vCPUs (AMD EPYC), summing to 4.6 min.", "BoltzTraP2, band interpolation and Boltzmann transport, 5 runs (12 atoms, 8 bands): from 4 s (198 irreducible k-points) to 15 s (1,296 irreducible k-points) on 4 vCPUs (Intel Xeon), summing to 36 s.", "BoltzTraP2, band interpolation and Boltzmann transport (12 atoms, 8 bands, 3,536 irreducible k-points): 90 s on 32 vCPUs (AMD EPYC).", "Together these used 2.1 vCPU-hours."]}}